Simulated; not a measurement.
{"material": "amorphous SiO₂/largely crystalline HfO₂ with an oxide layer of 75% Hg and 25% Ta", "family": "dipole layers between amorphous silica and largely crystalline hafnia", "design": {"dopant": "Hg", "codopant": "Ta", "share": 25}, "added_cations_1e14_per_cm2": {"Hg": 5.44, "Ta": 1.81}, "method": "Learned potentials made this structure. NEP89 quenched the two films, and PET-MAD relaxed them, and then, with every mass set to 25 u, melted the middle of the stack at 5000 K, held it at 3200 K for 4.5 ps, cooled it to 1400 K in 9 ps and then to 100 K, and relaxed it. r²SCAN at 500 eV (PAW, Γ point, dipole correction) then relaxed it for up to 12 steps, towards 0.12 eV/Å. Atoms tagged 0 stayed where the potentials put them, and those tagged 2 moved as one body. The undoped stacks' and crystalline oxides' values were calculated beforehand in the DFT code, with the same PAW files. A threshold shift is the vacuum step of a blank, which is the same stack with a layer of HfO₂, less this stack's.", "check_against_measurements": "This method missed its check: for six elements, differences between mean shifts were 0.32 V off, where 0.25 was allowed and predicting no change gives 0.44. That supports a large change's direction, and not its size. The other quantities are unchecked. No measured shift was compared for Hg.", "limits": "There is no silicon channel, gate metal or fixed charge, and the layer was put at the interface by hand. The potentials have no explicit long-range electrostatics. PET-MAD's energies favour large dipoles more than r²SCAN's do, so it probably exaggerates differences between layers. The slab's free faces can set its gap. The melt's height is fixed by an assumed volume for each oxide, which the added thickness mostly repeats.", "note": "This is one small glass. Its step scatters from glass to glass by 0.6 to 1.2 V, depending on the layer, so only the mean of many is a prediction. A state's shares are as the DFT code divides it among the atoms, and another division would give other shares.", "zero_of_the_shifts": "The blank only adds HfO₂ to HfO₂, which should shift nothing, yet its vacuum step lies 0.26 ± 0.05 V from that of the stack with no layer, for an unknown cause. So the zero of these shifts is unsure by about that much, and those from the blank were mostly more negative than the measured ones.", "left_out_of_the_mean_because": "the gap was under 0.2 eV", "r2SCAN": {"vacuum_step_hafnia_less_silica_eV": -1.2, "slab_gap_eV": 0.01, "highest_filled_state_shares": {"O": 0.96, "Si": 0.0, "Hf": 0.04, "Hg": 0.01, "Ta": 0.0}, "lowest_empty_state_shares": {"O": 0.88, "Si": 0.0, "Hf": 0.03, "Hg": 0.08, "Ta": 0.01}, "threshold_shift_V": -0.151, "largest_force_left_eV_per_angstrom": 0.083, "dopants": {"Hg": {"effective_coordination_number": 1.95, "oxygen_bond_angstrom": 2.085, "share_of_its_oxygens_on_Si": 0.45, "share_of_its_oxygens_on_Hf": 0.45}, "Ta": {"effective_coordination_number": 5.24, "oxygen_bond_angstrom": 1.949, "share_of_its_oxygens_on_Si": 0.09, "share_of_its_oxygens_on_Hf": 0.82}}, "Si_O_Si_bridges": 44, "oxygens_on_one_Si": 8, "O_O_bonds": 0}, "structure_from_the_learned_potentials": {"cell_angstrom": [10.5, 10.5, 29.0], "elements": "O O O O Si O O Si O Si O Si O O O O O Si Si O O Si Si Si O Si O O O Si O O O Si Si O O O Si O Si O O Si O Si O O Si O O O O O Si O O O O O O Si O Si Si O O O Si O O Si O O Hf O O O O O Hf O Hf Hf O O O Hf Hf O Hf Hf O O Hf Hf O O O O O O O O O Hf O O Hf Hf O O O O O O O Hf O O O Hf Hf Hf O Hf Hf O O O Hf O O O Hf O O O Hf O Hf O Hf O Hg Hg O O Hg O Ta Hg Hg O O O O O O Hg O Ta O", "tags": "1110101011001110101010100111111101010000011100000000000110011100111100011122121222121121222221111111221212212122121121211121112222122112211121221111111111111111111", "positions_angstrom": [[2.404, 6.143, 11.342], [7.764, 8.244, 9.787], [8.452, 2.029, 9.896], [5.884, 2.443, 5.567], [0.401, 1.496, 13.165], [0.564, 1.267, 5.482], [8.037, 4.538, 11.608], [8.22, 1.629, 8.367], [8.757, 5.968, 9.382], [3.251, 4.848, 10.87], [4.979, 0.571, 7.332], [3.121, 4.092, 7.75], [6.215, 9.308, 11.652], [1.557, 9.877, 9.991], [1.23, 8.108, 12.545], [8.508, 2.124, 5.328], [7.462, 7.129, 12.256], [9.2, 8.319, 5.944], [1.711, 8.507, 9.099], [8.0, 7.351, 5.338], [5.556, 0.752, 9.972], [5.835, 0.018, 8.586], [6.754, 7.916, 11.044], [1.862, 1.843, 8.844], [3.276, 1.653, 5.698], [4.634, 7.764, 9.075], [10.198, 4.052, 10.267], [3.214, 4.796, 9.226], [10.162, 6.156, 11.743], [1.025, 6.982, 11.397], [9.814, 2.085, 12.094], [0.718, 7.493, 9.874], [7.012, 6.582, 7.615], [9.206, 5.246, 10.752], [3.934, 6.487, 6.237], [3.21, 8.192, 9.64], [9.583, 1.3, 7.564], [5.411, 6.386, 5.542], [4.66, 1.943, 6.517], [0.157, 7.94, 5.295], [6.974, 6.236, 6.014], [1.493, 0.671, 12.282], [2.955, 1.541, 10.002], [9.87, 2.503, 10.534], [1.915, 0.639, 7.753], [9.534, 1.0, 5.96], [1.792, 3.168, 7.882], [2.84, 7.321, 5.378], [8.152, 7.243, 8.576], [7.395, 0.229, 8.179], [2.162, 9.77, 5.492], [4.149, 7.168, 7.678], [7.429, 4.682, 5.696], [3.195, 5.057, 6.462], [1.643, 8.293, 5.875], [3.82, 10.293, 11.674], [4.762, 4.913, 11.414], [9.048, 9.944, 5.693], [7.467, 2.858, 7.609], [5.511, 7.125, 10.282], [2.479, 3.64, 11.677], [5.416, 0.193, 11.506], [4.41, 3.12, 7.606], [1.981, 0.748, 6.107], [2.577, 3.444, 13.301], [0.516, 1.751, 9.722], [5.542, 8.979, 8.59], [1.175, 2.777, 13.808], [7.337, 3.072, 6.001], [9.196, 7.953, 7.547], [1.437, 8.235, 7.472], [2.427, 0.321, 11.007], [9.924, 8.486, 15.298], [2.757, 6.306, 19.386], [2.026, 0.54, 23.277], [0.274, 6.939, 23.701], [4.525, 9.237, 17.46], [2.029, 9.787, 21.693], [9.949, 9.995, 17.552], [5.527, 9.794, 21.689], [9.025, 0.542, 23.275], [5.526, 7.268, 21.89], [5.835, 9.17, 15.866], [5.526, 0.544, 23.274], [4.698, 7.966, 14.532], [3.824, 2.484, 13.652], [5.526, 2.018, 21.884], [8.95, 9.494, 19.327], [7.277, 8.381, 22.173], [7.277, 4.499, 23.646], [5.526, 5.794, 23.278], [0.278, 3.127, 22.175], [3.777, 4.498, 23.65], [7.461, 3.181, 20.064], [5.69, 9.643, 19.262], [2.013, 9.765, 19.485], [5.214, 1.08, 18.932], [7.516, 9.626, 14.878], [8.995, 3.19, 18.053], [2.034, 3.811, 17.872], [0.276, 4.497, 23.646], [9.027, 7.262, 21.88], [1.887, 8.516, 17.824], [7.279, 6.941, 23.7], [3.696, 6.043, 16.608], [7.277, 3.131, 22.172], [2.026, 7.26, 21.887], [7.342, 8.442, 20.031], [3.775, 8.379, 22.177], [1.779, 4.651, 19.65], [7.277, 9.749, 23.648], [0.275, 9.746, 23.644], [5.537, 2.857, 17.19], [2.026, 2.01, 21.885], [3.53, 3.347, 19.97], [3.757, 8.924, 19.96], [3.774, 6.94, 23.705], [3.679, 7.393, 18.09], [9.027, 2.013, 21.886], [0.23, 3.25, 20.138], [2.338, 0.958, 18.661], [0.172, 7.816, 17.014], [3.776, 3.13, 22.175], [9.004, 0.002, 15.821], [7.646, 0.49, 19.451], [7.184, 7.141, 18.068], [2.026, 5.79, 23.278], [5.526, 4.546, 21.691], [3.776, 1.69, 23.701], [3.778, 9.748, 23.65], [3.661, 2.363, 18.281], [7.275, 1.691, 23.699], [9.024, 9.79, 21.69], [7.777, 5.439, 18.785], [2.286, 4.814, 16.142], [9.027, 4.54, 21.689], [0.276, 1.688, 23.704], [0.266, 8.965, 20.071], [7.104, 2.077, 18.384], [7.032, 9.293, 17.628], [9.026, 5.793, 23.272], [10.491, 5.612, 19.259], [0.277, 8.376, 22.172], [2.029, 4.539, 21.694], [8.722, 7.86, 13.713], [5.664, 3.17, 11.82], [5.442, 7.292, 18.932], [6.606, 7.152, 16.17], [8.969, 3.774, 16.045], [6.072, 1.296, 12.458], [9.103, 4.362, 19.588], [8.543, 4.277, 13.602], [2.972, 8.083, 13.538], [9.146, 7.68, 18.214], [5.214, 0.598, 15.362], [0.747, 6.04, 16.324], [3.309, 2.828, 16.132], [2.683, 4.82, 14.144], [7.889, 1.425, 16.585], [5.418, 5.87, 14.662], [10.148, 0.762, 14.36], [4.956, 2.42, 15.295], [6.025, 3.86, 14.537]]}, "structure_after_r2SCAN": {"cell_angstrom": [10.5, 10.5, 29.0], "elements": "O O O O Si O O Si O Si O Si O O O O O Si Si O O Si Si Si O Si O O O Si O O O Si Si O O O Si O Si O O Si O Si O O Si O O O O O Si O O O O O O Si O Si Si O O O Si O O Si O O Hf O O O O O Hf O Hf Hf O O O Hf Hf O Hf Hf O O Hf Hf O O O O O O O O O Hf O O Hf Hf O O O O O O O Hf O O O Hf Hf Hf O Hf Hf O O O Hf O O O Hf O O O Hf O Hf O Hf O Hg Hg O O Hg O Ta Hg Hg O O O O O O Hg O Ta O", "tags": "1110101011001110101010100111111101010000011100000000000110011100111100011122121222121121222221111111221212212122121121211121112222122112211121221111111111111111111", "positions_angstrom": [[2.24, 6.147, 11.307], [7.738, 8.2, 9.812], [8.432, 2.017, 9.895], [5.884, 2.443, 5.567], [0.335, 1.437, 13.135], [0.564, 1.267, 5.482], [7.911, 4.502, 11.498], [8.22, 1.629, 8.367], [8.756, 5.933, 9.319], [3.114, 4.872, 10.842], [4.979, 0.571, 7.332], [3.121, 4.092, 7.75], [6.196, 9.299, 11.642], [1.548, 9.871, 9.985], [1.051, 8.12, 12.494], [8.508, 2.124, 5.328], [7.283, 7.026, 12.241], [9.2, 8.319, 5.944], [1.665, 8.499, 9.094], [8.0, 7.351, 5.338], [5.554, 0.766, 9.97], [5.835, 0.018, 8.586], [6.674, 7.887, 11.023], [1.862, 1.843, 8.844], [3.276, 1.653, 5.698], [4.578, 7.758, 9.083], [10.156, 4.025, 10.297], [3.198, 4.829, 9.209], [10.01, 6.16, 11.706], [0.862, 6.992, 11.349], [9.746, 2.0, 12.068], [0.603, 7.527, 9.833], [7.012, 6.582, 7.615], [9.122, 5.206, 10.699], [3.934, 6.487, 6.237], [3.14, 8.118, 9.658], [9.583, 1.3, 7.564], [5.411, 6.386, 5.542], [4.66, 1.943, 6.517], [0.157, 7.94, 5.295], [6.974, 6.236, 6.014], [1.474, 0.653, 12.279], [2.95, 1.537, 10.005], [9.852, 2.468, 10.525], [1.915, 0.639, 7.753], [9.534, 1.0, 5.96], [1.792, 3.168, 7.882], [2.84, 7.321, 5.378], [8.152, 7.243, 8.576], [7.395, 0.229, 8.179], [2.162, 9.77, 5.492], [4.149, 7.168, 7.678], [7.429, 4.682, 5.696], [3.195, 5.057, 6.462], [1.643, 8.293, 5.875], [3.804, 10.269, 11.659], [4.584, 4.927, 11.498], [9.048, 9.944, 5.693], [7.467, 2.858, 7.609], [5.448, 7.087, 10.272], [2.3, 3.632, 11.553], [5.395, 0.187, 11.49], [4.41, 3.12, 7.606], [1.981, 0.748, 6.107], [2.425, 3.417, 13.16], [0.512, 1.742, 9.718], [5.487, 8.993, 8.656], [1.049, 2.764, 13.761], [7.337, 3.072, 6.001], [9.196, 7.953, 7.547], [1.437, 8.235, 7.472], [2.414, 0.314, 10.998], [9.688, 8.379, 15.216], [2.417, 6.139, 19.196], [1.667, 0.383, 23.075], [-0.085, 6.782, 23.499], [4.268, 9.032, 17.243], [1.671, 9.63, 21.491], [9.678, 9.851, 17.456], [5.168, 9.637, 21.487], [8.666, 0.384, 23.073], [5.168, 7.11, 21.688], [5.624, 9.069, 15.679], [5.167, 0.387, 23.072], [4.582, 7.838, 14.325], [3.665, 2.432, 13.47], [5.167, 1.86, 21.682], [8.616, 9.329, 19.169], [6.919, 8.224, 21.971], [6.918, 4.342, 23.444], [5.167, 5.637, 23.076], [-0.081, 2.97, 21.973], [3.419, 4.341, 23.448], [7.094, 3.029, 19.864], [5.345, 9.477, 19.096], [1.663, 9.608, 19.296], [4.879, 0.901, 18.704], [7.341, 9.559, 14.732], [8.71, 2.92, 17.908], [1.709, 3.635, 17.659], [-0.082, 4.34, 23.444], [8.668, 7.105, 21.678], [1.601, 8.367, 17.646], [6.921, 6.784, 23.498], [3.442, 5.866, 16.447], [6.918, 2.974, 21.97], [1.668, 7.103, 21.685], [7.0, 8.258, 19.85], [3.416, 8.222, 21.975], [1.47, 4.478, 19.436], [6.918, 9.592, 23.446], [-0.084, 9.589, 23.442], [5.264, 2.722, 17.026], [1.668, 1.853, 21.683], [3.184, 3.17, 19.773], [3.408, 8.767, 19.756], [3.416, 6.782, 23.503], [3.352, 7.221, 17.902], [8.669, 1.856, 21.684], [-0.116, 3.086, 19.936], [2.036, 0.783, 18.451], [-0.117, 7.633, 16.916], [3.417, 2.973, 21.973], [8.862, -0.108, 15.683], [7.274, 0.317, 19.303], [6.884, 6.952, 17.911], [1.667, 5.633, 23.076], [5.167, 4.388, 21.489], [3.417, 1.533, 23.499], [3.419, 9.591, 23.448], [3.335, 2.197, 18.065], [6.917, 1.534, 23.497], [8.665, 9.633, 21.488], [7.45, 5.164, 18.421], [2.015, 4.672, 15.949], [8.669, 4.382, 21.487], [-0.082, 1.531, 23.502], [-0.071, 8.762, 19.884], [6.772, 1.888, 18.185], [6.754, 9.151, 17.485], [8.667, 5.636, 23.07], [10.146, 5.432, 19.065], [-0.081, 8.219, 21.97], [1.67, 4.382, 21.492], [8.531, 7.716, 13.666], [5.556, 3.174, 11.736], [5.12, 7.129, 18.738], [6.435, 7.07, 15.979], [8.726, 3.603, 15.919], [6.021, 1.316, 12.446], [8.776, 4.162, 19.376], [8.384, 4.198, 13.492], [2.827, 8.034, 13.402], [8.818, 7.512, 18.081], [4.965, 0.46, 15.189], [0.485, 5.907, 16.174], [3.072, 2.695, 15.939], [2.561, 4.792, 13.995], [7.606, 1.251, 16.396], [5.227, 5.76, 14.446], [10.093, 0.674, 14.325], [4.741, 2.302, 15.117], [5.839, 3.757, 14.451]]}, "run_times": ["melt and quench of 2 cells with the learned potential PET-MAD, 64 runs (163 atoms): 2,090 to 4,747 s each on 4 vCPUs (AMD EPYC, Intel Xeon).", "r²SCAN relaxation, 121 runs (163 atoms): 178 to 1,068 s each on 16 vCPUs (AMD EPYC, Intel Xeon).", "HSE06 single point, 3 runs (163 atoms): 569 to 988 s each on 16 vCPUs (AMD EPYC, Intel Xeon)."]}